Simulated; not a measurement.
{"formula": "SrCaF4", "space_group": "P4/mmm", "property": "spin–orbit splittings at the band edges", "method": {"name": "r²SCAN with spin–orbit coupling", "program": "dft", "known_error": "In our tests on 11 semiconductors with no atom heavier than tellurium, r²SCAN's split-off energies were typically 5% under the measured ones (in Carrier and Wei, arXiv:cond-mat/0403409), while its gaps are usually too narrow, and its spin splittings have had only one test against measurement (Sakano et al., arXiv:1205.3005)."}, "notes": ["The bands, and so the gap, were made self-consistent with spin–orbit coupling, with no atom moved.", "The crystal has an inversion, which with time reversal keeps every level twofold, so no band's spins are split.", "The remaining notes are on the crystal's structure and ground state.", "The gap of a halide in r²SCAN is typically 25 to 35% too narrow, by our tests."], "structure": {"cell": {"a": 3.964, "c": 5.647}, "sites": [["Sr", "1a", 0, 0, 0], ["Ca", "1d", 0.5, 0.5, 0.5], ["F", "4i", 0, 0.5, 0.2626]], "relaxed_in": "r²SCAN", "starting_structure": "a calculated one from the Open Quantum Materials Database"}, "values": {"r²SCAN_gap_without_the_coupling_eV": 7.6, "r²SCAN_gap_with_the_coupling_eV": 7.6, "valence_top_at": "M", "conduction_bottom_at": "Γ", "valence_spin_splitting_meV": 0, "valence_spin_splitting_coefficient_α_eV_Å": 0, "conduction_spin_splitting_meV": 0, "conduction_spin_splitting_coefficient_α_eV_Å": 0}, "ground_state": {"method": "r²SCAN", "program": "dft", "energy_above_hull_meV_per_atom": 16, "magnetic_order": "none"}, "notes_on_the_results": {"notes": ["Without the coupling, neither edge is a threefold level that lies clear of the other bands, so no split-off energy is given."]}, "run_times": {"this_property": ["r²SCAN+SOC single point with band energies (6 atoms, 96 k-points, with a search for the band edges over many further k-points): 5 s on 16 vCPUs (AMD EPYC)."]}}